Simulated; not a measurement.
{"formula": "CrV3(PO4)6", "space_group": "R3", "property": "effective masses", "method": {"name": "r²SCAN+U without spin–orbit coupling or phonons, as the bare bands' conductivity masses, averaged over each edge's carriers at 300 K", "program": "The DFT code and BoltzTraP2 26.3.1"}, "notes": ["A carrier's mass is the harmonic mean over directions.", "The distance to the next band is the least at one k-point, among the states within 0.1 eV of the edge.", "A density-of-states mass is that of one band with both spins which would hold as many carriers.", "The moments are held in their order, which a real crystal may have lost at 300 K. Another order, even of nearly the same energy, can halve or double a heavy mass.", "Values are capped at 50 mₑ. A heavier mass is only rough, and the interpolation's noise can make it far too light.", "These masses can depend strongly on the U, and with the same U two codes differed by a quarter in one of our tests. Real carriers in such a crystal may hop as small polarons, which are left out.", "Coordinates of k are in the reciprocal axes of the conventional cell.", "The remaining notes are on the crystal's structure and ground state.", "In our tests on oxides, the gap in r²SCAN with a U missed measured ones by 0.5 eV on average, and was about as often too wide as too narrow.", "r²SCAN+U can choose the wrong magnetic order, or give one to a crystal that really has none."], "caution": "Some of these results are doubtful; see the notes after them.", "values": {"electron_mass_mₑ": 8.7, "electron_masses_by_direction_mₑ": {"in the ab plane": 8.7, "along c": 8.6}, "electron_density_of_states_mass_mₑ": 8.9, "effective_density_of_conduction_states_at_300_K_per_cm3": 6.6e+20, "conduction_bottom_at": "zone-boundary point k = (0, 0, 1.5)", "distance_to_the_next_conduction_band_of_its_spin_eV": 0.0, "distance_to_the_conduction_bottom_of_the_other_spin_eV": 0.08, "hole_mass_mₑ": "over 50", "hole_masses_by_direction_mₑ": {"in the ab plane": "over 50", "along c": "over 50"}, "hole_density_of_states_mass_mₑ": 16, "effective_density_of_valence_states_at_300_K_per_cm3": 1.6e+21, "valence_top_at": "zone-boundary point k = (0, 0.5, 1)", "distance_to_the_next_valence_band_of_its_spin_eV": 0.0, "distance_to_the_valence_top_of_the_other_spin_eV": 0.75}, "structure": {"cell": {"a": 8.3, "c": 21.454}, "sites": [["Cr", "3a", 0, 0, 0.0016], ["V", "3a", 0, 0, 0.2211], ["V", "3a", 0, 0, 0.4983], ["V", "3a", 0, 0, 0.7168], ["P", "9b", 0.0038, 0.2824, 0.108], ["P", "9b", -0.0023, 0.7198, 0.6093], ["O", "9b", -0.0112, 0.8136, 0.549], ["O", "9b", 0.064, 0.2099, 0.7634], ["O", "9b", 0.0023, 0.8226, 0.2695], ["O", "9b", 0.0708, 0.218, 0.0538], ["O", "9b", 0.1444, 0.4915, 0.1174], ["O", "9b", 0.1864, 0.7409, 0.6164], ["O", "9b", 0.1557, 0.4753, 0.8352], ["O", "9b", 0.192, 0.7315, 0.3313]], "relaxed_in": "r²SCAN+U (U = 1 eV on Cr and 1 eV on V)", "starting_structure": "a calculated one from the Materials Project"}, "ground_state": {"method": "r²SCAN+U", "program": "dft", "energy_above_hull_meV_per_atom": 36, "magnetic_order": "ferromagnetic", "kind_of_order_is_decided_in_this_method": false}, "notes_on_the_results": {"notes": ["The conduction band comes within 0.02 eV of its bottom at the zone-boundary point k = (0, 0.5, 1) too.", "Holes, whose edge lies at the zone-boundary point k = (0, 0.5, 1): 74 mₑ in the ab plane and 60 along c, with a harmonic mean of 69. Their density-of-states mass, that of one band with both spins which would hold as many carriers as all their valleys do, is 15.7 mₑ. At the edge's own wavevector, the next band of its spin lies 0.08 eV lower. Among the states within 0.1 eV of the edge, that vertical distance falls to zero. The other spin's edge lies about 0.75 eV lower.", "The gap of these bands, 0.90 eV, is well under HSE06's, 1.93, but HSE06 can overstate the gaps of such compounds, so either may be the nearer.", "The remaining notes are on the crystal's structure and ground state.", "The magnetic order is undecided, since the lowest states are too close to rank with confidence. The spins lie 8.3 Å or more apart and hardly couple, so they would be paramagnetic at all but the lowest temperatures."], "on_the_method": {"known_error": "We have no test on magnets or on bands as narrow as its electrons' and holes', whose masses depend strongly on the functional and the U, and whose real carriers often hop as small polarons."}}, "run_times": {"this_property": ["r²SCAN+U single point with band energies, 5 runs (34 atoms, 98 k-points, spin-polarised): from 45 s (bands at 23 k-points) to 4.6 min (bands at 320 k-points) on 16 vCPUs (AMD EPYC), summing to 14 min.", "BoltzTraP2, band interpolation and Boltzmann transport (34 atoms, 15 bands, 211 irreducible k-points): 7 s on 4 vCPUs (Intel Xeon).", "Together these used 3.7 vCPU-hours."]}}